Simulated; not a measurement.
{"formula": "ScVO3", "space_group": "R-3", "property": "infrared spectrum", "method": {"name": "r²SCAN+U (U = 1 eV on V), from the harmonic vibrations at Γ and the Born charges, with those charges from Berry phases, and with the electronic permittivity in HSE06", "program": "dft", "known_error": "In our tests of r²SCAN on 200 measured infrared and Raman lines of 41 crystals, half of the frequencies were within 1.6% and nine in ten within 7%, soft ones worst, but no intensity was compared with a measurement; none of those tests was on a magnet."}, "notes": ["In our tests HSE06's electronic permittivity was 5% below the measured one in MnO, and 7 to 25% below PBEsol+U's in four oxides.", "By symmetry, the optical modes are 5Ag + 5Eg, seen in Raman spectra alone; and 4Au + 4Eu, seen in infrared spectra alone.", "Only a few kinds of bond are examined in naming a mode's motion, so it may also stretch others.", "The lines are at their harmonic, transverse frequencies. Stability away from Γ wasn't calculated. Intensities are areas, averaged over directions and for a mole of the formula as it's written. A relative one has the largest as 100, and is null where symmetry forbids the line. Brackets give the direction of the field that is absorbed. Only the main shares of the kinetic energy are given.", "The remaining notes are on the crystal's structure and ground state.", "In our tests on oxides, the gap in r²SCAN with a U missed measured ones by 0.5 eV on average, and was about as often too wide as too narrow.", "r²SCAN+U can choose the wrong magnetic order, or give one to a crystal that really has none."], "caution": "The crystal's structure or ground state is in some doubt; see the notes after the results.", "structure": {"cell": {"a": 5.197, "c": 14.026}, "sites": [["Sc", "6c", 0, 0, 0.1405], ["V", "6c", 0, 0, 0.3491], ["O", "18f", 0.0092, 0.3042, 0.2522]], "relaxed_in": "r²SCAN+U (U = 1 eV on V)", "starting_structure": "a calculated one from the Alexandria database"}, "values": {"infrared_active_lines": 8, "strongest_line_cm-1": 422, "its_intensity_km_per_mol": 2042, "total_intensity_km_per_mol": 5544, "highest_polar_longitudinal_frequency_cm-1": 729, "lines": [{"frequency_cm-1": 216, "symmetry": "Ag", "relative_intensity": null, "raman_active": true, "kinetic_energy": "Sc 53%, V 45%"}, {"frequency_cm-1": 263, "symmetry": "Eg", "relative_intensity": null, "raman_active": true, "kinetic_energy": "Sc 39%, V 32%, O 29%"}, {"frequency_cm-1": 265, "symmetry": "Eu (⊥ c)", "relative_intensity": 27, "raman_active": false, "kinetic_energy": "Sc 58%, O 22%, V 21%", "motion": "stretches Sc–O"}, {"frequency_cm-1": 287, "symmetry": "Eg", "relative_intensity": null, "raman_active": true, "kinetic_energy": "O 70%, V 18%"}, {"frequency_cm-1": 288, "symmetry": "Ag", "relative_intensity": null, "raman_active": true, "kinetic_energy": "V 54%, Sc 45%"}, {"frequency_cm-1": 297, "symmetry": "Au (∥ c)", "relative_intensity": 45, "raman_active": false, "kinetic_energy": "O 66%, Sc 31%", "motion": "stretches Sc–O"}, {"frequency_cm-1": 319, "symmetry": "Eu (⊥ c)", "relative_intensity": 31, "raman_active": false, "kinetic_energy": "O 69%, V 29%"}, {"frequency_cm-1": 338, "symmetry": "Eg", "relative_intensity": null, "raman_active": true, "kinetic_energy": "O 62%, V 32%", "motion": "stretches V–O"}, {"frequency_cm-1": 386, "symmetry": "Ag", "relative_intensity": null, "raman_active": true, "kinetic_energy": "O 99%"}, {"frequency_cm-1": 411, "symmetry": "Au (∥ c)", "relative_intensity": 3, "raman_active": false, "kinetic_energy": "V 60%, Sc 32%"}, {"frequency_cm-1": 413, "symmetry": "Eg", "relative_intensity": null, "raman_active": true, "kinetic_energy": "O 42%, Sc 40%, V 17%"}, {"frequency_cm-1": 422, "symmetry": "Eu (⊥ c)", "relative_intensity": 100, "raman_active": false, "kinetic_energy": "O 83%", "motion": "stretches V–O"}, {"frequency_cm-1": 460, "symmetry": "Au (∥ c)", "relative_intensity": 36, "raman_active": false, "kinetic_energy": "O 94%", "motion": "stretches V–O and Sc–O"}, {"frequency_cm-1": 472, "symmetry": "Eu (⊥ c)", "relative_intensity": 28, "raman_active": false, "kinetic_energy": "O 93%", "motion": "stretches Sc–O"}, {"frequency_cm-1": 485, "symmetry": "Ag", "relative_intensity": null, "raman_active": true, "kinetic_energy": "O 99%", "motion": "stretches Sc–O and V–O"}, {"frequency_cm-1": 555, "symmetry": "Eg", "relative_intensity": null, "raman_active": true, "kinetic_energy": "O 97%", "motion": "stretches Sc–O and V–O"}, {"frequency_cm-1": 590, "symmetry": "Au (∥ c)", "relative_intensity": 1, "raman_active": false, "kinetic_energy": "O 99%", "motion": "stretches Sc–O and V–O"}, {"frequency_cm-1": 671, "symmetry": "Ag", "relative_intensity": null, "raman_active": true, "kinetic_energy": "O 99%", "motion": "stretches Sc–O and V–O"}]}, "ground_state": {"method": "r²SCAN+U", "program": "dft", "energy_above_hull_meV_per_atom": 46, "magnetic_order": "ferromagnetic", "kind_of_order_is_decided_in_this_method": false}, "notes_on_the_results": {"notes": ["The Born charges, as means over directions and each element's atoms, are 4.05 for Sc, 3.55 for V and −2.53 for O. A line's dipole needn't follow from the mean Born charges, since their principal values run from −3.26 to −1.67 for O.", "The remaining notes are on the crystal's structure and ground state.", "Another structure of this formula, one from the Materials Project in space group Pnma, lies 11 meV per atom below the crystal.", "The magnetic order is undecided, since the lowest states are too close to rank with confidence.", "The gap depends on the order: in r²SCAN+U and on the same k-points, another state, with opposed spins and no net moment, has a gap that is 0.26 eV wider."]}, "run_times": {"this_property": ["r²SCAN+U finite-difference Γ-point phonons with their ground state (10 atoms, 6×6×6 k-mesh, spin-polarised): 78 s on 16 vCPUs (AMD EPYC).", "r²SCAN+U single point with Berry-phase polarisation (10 atoms, 7×7×7 k-mesh, spin-polarised): 13 s on 4 vCPUs (AMD EPYC).", "r²SCAN+U single point with Berry-phase polarisation, 10 runs (10 atoms, 7×7×7 k-mesh, spin-polarised): 17 to 46 s each on 16 vCPUs, summing to 6.0 min.", "HSE06 single point (10 atoms, 98 k-points, spin-polarised): 70 s on 16 vCPUs (Intel Xeon).", "HSE06 DFPT permittivity and Born charges with their ground state (10 atoms, 98 k-points, further k-points of its own for the field's response, spin-polarised): 2.9 min on 32 vCPUs (Intel Xeon).", "Together these used 3.8 vCPU-hours."]}}